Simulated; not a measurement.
{"formula": "YPO4", "space_group": "I4_1/amd", "property": "the optical frequencies, with the atoms that move in each", "method": {"name": "lattice dynamics at Γ, starting from the crystal as relaxed in PBE0", "program": "our DFT code", "run_in": "PBE0", "as_run": ["Our DFT code calculated the vibrations at Γ by perturbation theory in PBE0, for the relaxed crystal."], "in_general": "The harmonic frequencies at the zone centre of the primitive cell are calculated in the ground state's own method and magnetic order, for a metal or an insulator. They leave out the longitudinal shift, anharmonicity and the rest of the zone, so they can't show that a crystal is stable. Against 15 or more crystals' measurements, r²SCAN's and HSE06's highest frequency was typically 2 or 3% off, more if soft. Our DFT code gives the force constants, or VASP the forces on displaced atoms, from which our own scripts take them. The scripts impose the crystal's symmetry and the acoustic sum rule, and find the modes."}, "notes": ["Our DFT code calculated the vibrations at Γ by perturbation theory in PBE0, for the relaxed crystal."], "values": {"lowest_optical_vibration_at_Γ_in_cm⁻¹": 125, "highest_vibration_at_Γ_without_the_longitudinal_shift_in_cm⁻¹": 1074}, "structure": {"origin_choice": 2, "cell": {"a": 6.91, "c": 6.008}, "sites": [["Y", "4a", 0, 0.75, 0.125], ["P", "4b", 0, 0.25, 0.375], ["O", "16h", 0, 0.0761, 0.2153]], "relaxed_in": "PBE0", "starting_structure": "a measured one from the Crystallography Open Database"}, "notes_on_the_results": {"notes": ["Optical vibrations at Γ in cm⁻¹, each with the element that has the largest share of its kinetic energy: 125 (100% O), 157 (×2, 48% O), 182 (84% Y), 207 (×2, 56% Y), 217 (×2, 48% Y), 231 (100% O), 286 (×2, 71% O), 298 (49% Y), 308 (61% O), 331 (100% O), 333 (×2, 95% O), 418 (100% O), 485 (100% O), 520 (×2, 72% O), 556 (100% O), 581 (×2, 78% O), 633 (66% O), 656 (71% O), 994 (100% O), 1003 (×2, 58% O), 1008 (100% O), 1036 (×2, 59% O), 1072 (59% O), 1074 (54% O). In a polar crystal these are the transverse frequencies.", "Each element's frequency in cm⁻¹, if one of its atoms moved in every primitive cell, all in step, with the other atoms held, as a root mean square over sites and directions: Y 203, P 746 and O 600. The root mean square of all the frequencies at Γ, with the three acoustic ones as zero, is 583 cm⁻¹."]}, "run_times": {"this_calculation": ["Our DFT code, PBE0 DFPT Γ-point phonons with their ground state (12 atoms, 4×4×4 k-mesh): 9.1 min on 16 vCPUs (Intel Xeon)."]}}